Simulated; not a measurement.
{"formula": "Ni2Pt2Zn3", "space_group": "C2/m", "property": "optical response and colour of a metal", "method": {"name": "r²SCAN", "program": "dft", "known_error": "In our tests on 21 metals, its reflectance near 633 nm missed the measured one by 4 percentage points in the median, but by 19 to 28 in copper, TiN and AuAl₂, and in an earlier test by 38 in VN."}, "notes": ["The spectrum is that of independent particles, without local fields or spin–orbit coupling. The free electrons' damping isn't calculated, but taken as 0.1 eV. The transitions between bands are smeared by 0.1 eV, and their lifetimes, which would smooth peaks and dips, are left out.", "A reflectance is a flat surface's at normal incidence, and the colour is that of its mirror reflection in daylight. They and ε are means over polarisations. The film is free-standing and has that mean ε, and the sunlight is AM1.5G. The sphere is far smaller than the wavelength, and a value for a range is a mean over photon energy.", "The lowest plasmon is taken as the first energy at which ε₁ rises through zero with an ε₂ under 2, or under 5 if that zero is sharp. The strongest peak of energy loss can lie far higher. Over 8 eV ε₁ often grazes zero, so the plasmon can be many eV wide, and another zero could have counted. Its energy hasn't been tested against measurement."], "structure": {"cell": {"a": 8.065, "b": 3.843, "c": 5.976, "beta": 100.11}, "sites": [["Ni", "4i", 0.1378, 0, 0.4297], ["Pt", "4i", 0.2958, 0, 0.8443], ["Zn", "2a", 0, 0, 0], ["Zn", "4i", 0.4177, 0, 0.3001]], "relaxed_in": "r²SCAN", "starting_structure": "a calculated one from the Alexandria database"}, "values": {"unscreened_plasma_energy_of_free_electrons_eV": 5.16, "least_unscreened_plasma_energy_over_polarisations_eV": 4.76, "polarisation_of_plasmon_and_onset": "in the direction in which the crystal conducts best", "lowest_plasmon_eV": 15.03, "interband_onset_eV": null, "reflectance_percent": {"450 nm": 55, "550 nm": 60, "633 nm": 63, "650 nm": 63}, "permittivity_at_633_nm": {"ε1": -7.9, "ε2": 19}, "interband_ε2": {"0.5 eV": 65, "0.75 eV": 49, "1 eV": 36, "1.25 eV": 27, "1.5 eV": 23, "2 eV": 18, "3 eV": 9.0, "5 eV": 7.7}, "plasmonic_quality_−ε1/ε2_at_633_nm": 0.42, "colour_CIELAB": {"L*": 82, "a*": 0, "b*": 5, "C*": 5}, "sunlight_absorbed_by_an_opaque_piece_percent": 35, "daylight_through_a_10_nm_film_percent": 26, "width_of_hyperbolic_range_eV": 0.0, "absorption_of_a_small_sphere_in_water_um2_per_um3": {"400 to 700 nm": 20, "700 to 1350 nm": 4.7}, "mean_interband_ε2_from_800_to_2500_nm": 38}, "ground_state": {"method": "r²SCAN", "program": "dft", "energy_above_hull_meV_per_atom": 95, "magnetic_order": "none"}, "notes_on_the_results": {"notes": ["The free electrons' plasma energy is 5.16 eV (5.7 at 26° from a, 5.0 at 16° from c and 4.8 along b). The plasmon is given for light polarised in the direction in which the crystal conducts best. That polarisation's ε₁ first rises through zero at 11.48 eV, but with an ε₂ of 2.5 that is too damped to count as a plasmon. With such a loss a zero counts only if its width is under a fifth of its energy, and this one's width is more than that energy. The lowest zero that is sharp, or has little loss, is the plasmon at 15.03 eV.", "For light polarised in the direction in which the crystal conducts best, the ε₂ of the transitions between bands is already over 1 at 0.3 eV, the lowest energy that is looked at, so no onset is given. A clear window, in which it stays under 1 just above the plasmon, is looked for only where the plasmon lies under 5 eV.", "At 633 nm, depending on the polarisation, the reflectance runs from 61 to 65%, a contrast of 4 points.", "The absorption of a small sphere of it in water has no strong, clear peak between 0.5 and 5 eV, but rises to 56 μm² per μm³ by 5 eV. The sphere's plasmon needs ε₁ near −3.5 and a small ε₂.", "From 3.34 eV to 5.47 eV, ε₁ is negative for one polarisation and positive for another. But to count as hyperbolic it has to be larger in size than ε₂ in both, and no such range is 0.05 eV wide. Within that stretch it comes nearest at 3.92 eV, where ε is −1.8 + 8.2i perpendicular to the bc plane and 1.7 + 7.9i along c."]}, "run_times": {"this_property": ["r²SCAN single point with independent-particle optics (7 atoms, 726 k-points, 106 bands, k·p interpolation between the k-points): 2.5 min on 4 vCPUs (Intel Xeon)."]}}